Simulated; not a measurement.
{"formula": "Cs3NpBr6", "space_group": "P2_1/c", "property": "Mössbauer parameters", "of": {"nucleus": "237Np"}, "method": {"name": "r²SCAN", "program": "dft", "known_error": "In our tests its isomer shifts missed 6 measured ones by 6 mm/s on average, of a range of 92."}, "notes": ["The parameters are for atoms at rest. They are calculated with harder PAW data than usual. Velocities are for the γ ray of 59.54 keV. They are calculated without the U, on the structure and in the magnetic order that r²SCAN+U gave. The coupling is eQVzz, for the ground level's tabulated quadrupole moment Q of +3886 mb (Stone, IAEA, INDC(NDS)-0833, 2021).", "The isomer shift is against NpAl₂, from the density at the nucleus by a straight line that is fitted to the measured shifts of 6 sites. So few sites, of which only one is in a metal, make the known error itself unsure. The one of Np(VI) was missed by 16 mm/s when it was left out of the fit. We haven't compared this nucleus's calculated couplings with measured ones.", "Spin–orbit coupling is left out, which can move the gradients at and beside Np. In our tests it moved some heavy elements' by next to nothing, and Bi's in Bi₂Se₃ by over half.", "The gradients are those of the magnetic state, whose order, uneven filling of the orbitals or slight distortion can give a site a gradient or an asymmetry that the structure's symmetry forbids.", "The remaining notes are on the crystal's structure and ground state.", "The ground state's moments on neptunium are the spins alone, without the orbital moments that spin–orbit coupling brings. The real moments on neptunium, and their order, may be quite different, or they may vanish.", "With spin–orbit coupling a gap in r²SCAN+U is usually too narrow, so it needn't be nearer the real one than the gap without.", "r²SCAN+U can choose the wrong magnetic order, or give one to a crystal that really has none."], "caution": "The crystal's structure or ground state is in some doubt; see the notes after the results.", "structure": {"cell": {"a": 8.369, "b": 9.11, "c": 14.85, "beta": 125.93}, "sites": [["Cs", "2a", 0, 0, 0], ["Cs", "4e", 0.2778, 0.0765, 0.7469], ["Np", "2d", 0.5, 0, 0.5], ["Br", "4e", 0.1527, 0.0546, 0.2756], ["Br", "4e", 0.271, 0.6724, 0.052], ["Br", "4e", 0.4093, 0.2306, 0.0691]], "relaxed_in": "r²SCAN+U (U = 1 eV on Np)", "starting_structure": "a calculated one from the Alexandria database"}, "values": {"sites": {"Np": {"isomer_shift_mm_per_s": 29, "quadrupole_coupling_mm_per_s": null}}}, "ground_state": {"method": "r²SCAN+U", "program": "dft", "energy_above_hull_meV_per_atom": 20, "magnetic_order": "ferromagnetic", "kind_of_order_is_decided_in_this_method": false}, "notes_on_the_results": {"notes": ["At Np the calculation gives a quadrupole coupling eQVzz of −14.90 mm/s, from Vzz = −7.62 at 44° to its shortest bond (to Br) and η = 0.32, with Vzz in 10²¹ V/m².", "No quadrupole coupling is given as a value, since the f shell may be partly filled, and this calculation can't be relied on for which of its orbitals are filled.", "No hyperfine field is given, since at Np it usually comes mostly from the 5f electrons' orbital moment, which needs spin–orbit coupling.", "The remaining notes are on the crystal's structure and ground state.", "The crystal lies 20 meV per atom above another structure of this formula, one built by analogy with a form of Cs₃LaBr₆, in space group P2_1/c too but with its atoms arranged differently.", "The magnetic order is undecided, since the lowest states are too close to rank with confidence. The spins lie 8.4 Å or more apart and hardly couple, so they would be paramagnetic at all but the lowest temperatures.", "The electrons with a U may settle in several states, and this is the lowest that a search found in this cell."]}, "run_times": {"this_property": ["r²SCAN single point (20 atoms, 12 k-points, spin-polarised): 68 s on 4 vCPUs (Intel Xeon).", "r²SCAN single point (20 atoms, 54 k-points, spin-polarised): 76 s on 16 vCPUs (Intel Xeon).", "r²SCAN single point with electric field gradients (20 atoms, 54 k-points, spin-polarised, 800 eV cutoff): 4.5 min on 16 vCPUs (AMD EPYC).", "Together these used 96 vCPU-minutes."]}}